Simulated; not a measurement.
{"formula": "TaWO4", "space_group": "Cmmm", "property": "Bader charges", "method": {"name": "r²SCAN+U (U = 3 eV on W), with Bader's analysis of the density", "program": "our DFT code", "known_error": "In our tests on over 100 crystals, our DFT code's and VASP's mean charges of an element differed by 0.01 e in the median, and by about 0.3 e at most, in perchlorates, where our DFT code's match a calculation with all the electrons."}, "notes": ["A Bader charge is not an oxidation state: in a salt it's usually smaller, and in an alloy it also counts how the atoms share the space.", "Our own script averages the atoms' charges, and gives any maximum of the density on a bond between two like atoms of a non-metal or metalloid to those atoms.", "The values leave out spin–orbit coupling.", "The remaining notes are on the crystal's structure and ground state.", "The gap in r²SCAN+U may be too narrow, but a U on Mo or W can also open a gap in a crystal that is really a metal.", "The magnetic orders were compared without spin–orbit coupling, which is strong on W, and can change which is lowest.", "r²SCAN+U can choose the wrong magnetic order, or give one to a crystal that really has none."], "caution": "The crystal's structure or ground state is in some doubt; see the notes after the results.", "structure": {"cell": {"a": 6.777, "b": 6.823, "c": 3.116}, "sites": [["Ta", "2a", 0, 0, 0], ["W", "2c", 0.5, 0, 0.5], ["O", "4g", 0.2888, 0, 0], ["O", "4j", 0, 0.1869, 0.5]], "relaxed_in": "r²SCAN+U (U = 3 eV on W)", "starting_structure": "a calculated one from the Alexandria database"}, "values": {"mean_charges_e": {"Ta": 3.02, "W": 2.13, "O": -1.29}, "mean_basin_volumes_Å3": {"Ta": 9.2, "W": 12.9, "O": 12.5}}, "ground_state": {"method": "r²SCAN+U", "program": "our DFT code", "energy_above_hull_meV_per_atom": 76, "magnetic_order": "antiferromagnetic"}, "notes_on_the_results": {"notes": ["The remaining notes are on the crystal's structure and ground state.", "The lowest calculated mixture of competing phases rests on the fitted energy of W, with which that metal's compounds are usually off by 0.1 eV for each of its atoms, and seldom by over 0.3. Alloys and other metal-rich compounds of W are left out in r²SCAN+U, and one of them might lower the mixture.", "A U works against bonds between atoms of Mo or W, and favours moments in their place: in our tests with r²SCAN, it removed the pairs of MoO₂'s measured structure, and took the real La₂Mo₂O₇ from 9 to 67 meV per atom above the hull. Here such atoms have moments and lie near enough to bond, so those moments, the structure and any gap may be false, and the crystal may seem more stable than it is."]}, "run_times": {"this_property": ["Our DFT code, r²SCAN+U single point with Bader charges (12 atoms, 256 k-points, spin-polarised): 33 s on 4 vCPUs (AMD EPYC)."]}}